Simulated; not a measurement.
{"formula": "InGeTaO6", "space_group": "P-31c", "property": "effective masses", "method": {"name": "r²SCAN without spin–orbit coupling or phonons, as the bare bands' conductivity masses, averaged over each edge's carriers at 300 K", "program": "The DFT code and BoltzTraP2 26.3.1", "known_error": "We have no test on bands as narrow as its holes', whose masses depend strongly on the functional, and whose real carriers often hop as small polarons, while in our tests the electrons' masses of 12 semiconductors were 8% off HSE06's."}, "notes": ["A carrier's mass is the harmonic mean over directions.", "The distance to the next band is the least at one k-point, among the states within 0.1 eV of the edge.", "Coordinates of k are in the reciprocal axes of the conventional cell.", "The remaining notes are on the crystal's structure and ground state.", "In a wide-gap oxide of Ti, V, Nb, Ta, Mo or W, the gap in r²SCAN is typically 0 to 15% below the measured edge of absorption, by our tests."], "values": {"electron_mass_mₑ": 0.42, "electron_masses_by_direction_mₑ": {"in the ab plane": 0.37, "along c": 0.6}, "electron_density_of_states_mass_mₑ": 0.42, "effective_density_of_conduction_states_at_300_K_per_cm3": 6.8e+18, "conduction_bottom_at": "Γ", "distance_to_the_next_conduction_band_eV": 0.16, "hole_mass_mₑ": 3.5, "hole_masses_by_direction_mₑ": {"in the ab plane": 6.9, "along c": 1.7}, "hole_density_of_states_mass_mₑ": 13, "effective_density_of_valence_states_at_300_K_per_cm3": 1.1e+21, "valence_top_at": "near k = (0.21, 0.04, 0)", "distance_to_the_next_valence_band_eV": 0.0}, "structure": {"cell": {"a": 5.074, "c": 9.168}, "sites": [["In", "2b", 0, 0, 0], ["Ge", "2c", "1/3", "2/3", 0.25], ["Ta", "2d", "2/3", "1/3", 0.25], ["O", "12i", 0.0131, 0.3636, 0.1361]], "relaxed_in": "r²SCAN", "starting_structure": "a calculated one from the Alexandria database"}, "ground_state": {"method": "r²SCAN", "program": "dft", "energy_above_hull_meV_per_atom": 75, "magnetic_order": "none"}, "run_times": {"this_property": ["r²SCAN single point with band energies, 2 runs (18 atoms, 48 k-points): 7 s (bands at 1 k-point) and 13 s (bands at 40 k-points) on 4 vCPUs (AMD EPYC).", "r²SCAN single point with band energies, 5 runs (18 atoms, 48 k-points): from 7 s (bands at 61 k-points) to 23 s (bands at 320 k-points) on 16 vCPUs (AMD EPYC), summing to 71 s.", "BoltzTraP2, band interpolation and Boltzmann transport (18 atoms, 7 bands, 580 irreducible k-points): 43 s on 4 vCPUs (AMD EPYC).", "Together these used 23 vCPU-minutes."]}}